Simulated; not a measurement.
{"formula": "C8H14O4", "space_group": "P1", "property": "spin–orbit splittings at the band edges", "method": {"name": "r²SCAN with spin–orbit coupling", "program": "dft", "known_error": "In our tests on 11 semiconductors with no atom heavier than tellurium, r²SCAN's split-off energies were typically 5% under the measured ones (in Carrier and Wei, arXiv:cond-mat/0403409), while its gaps are usually too narrow, and its spin splittings have had only one test against measurement (Sakano et al., arXiv:1205.3005)."}, "notes": ["The bands, and so the gap, were made self-consistent with spin–orbit coupling, with no atom moved.", "Coordinates of k are in the reciprocal axes of the conventional cell.", "The remaining notes are on the crystal's structure and ground state.", "In a crystal of molecules, the gap in r²SCAN+rVV10 was typically 35 to 45% narrower than by G₀W₀ in our tests."], "structure": {"cell": {"a": 5.622, "b": 6.106, "c": 6.42, "alpha": 93.11, "beta": 93.82, "gamma": 109.59}, "sites": [["C", "1a", 0, 0, 0], ["C", "1a", -0.0213, 0.8463, 0.1834], ["C", "1a", 0.1038, 0.2557, 0.0845], ["C", "1a", 0.2351, 0.899, 0.3076], ["C", "1a", 0.3637, 0.314, 0.2054], ["C", "1a", 0.3573, 0.1564, 0.3821], ["C", "1a", 0.6467, 0.7005, 0.7637], ["C", "1a", 0.7477, 0.9448, 0.8691], ["H", "1a", 0.1142, 0.3678, 0.9557], ["H", "1a", 0.1144, 0.8014, 0.8106], ["H", "1a", 0.2053, 0.1172, 0.6559], ["H", "1a", 0.2153, 0.7937, 0.4418], ["H", "1a", 0.3361, 0.4635, 0.6383], ["H", "1a", 0.3634, 0.8496, 0.2089], ["H", "1a", 0.4334, 0.4957, 0.2704], ["H", "1a", 0.5002, 0.2944, 0.0985], ["H", "1a", 0.5511, 0.1915, 0.4528], ["H", "1a", 0.6028, 0.9734, 0.9609], ["H", "1a", 0.7712, 0.0652, 0.7448], ["H", "1a", 0.8432, 0.8789, 0.2852], ["H", "1a", 0.9028, 0.6623, 0.1257], ["H", "1a", 0.9696, 0.2873, 0.1881], ["O", "1a", 0.1835, 0.9643, 0.867], ["O", "1a", 0.2123, 0.2177, 0.5383], ["O", "1a", 0.3999, 0.6288, 0.713], ["O", "1a", 0.7784, 0.5816, 0.7253]], "relaxed_in": "r²SCAN+rVV10", "starting_structure": "a measured one from the Crystallography Open Database"}, "values": {"r²SCAN_gap_without_the_coupling_eV": 5.62, "r²SCAN_gap_with_the_coupling_eV": 5.62, "valence_top_at": "near k = (0.29, −0.03, 0.39)", "conduction_bottom_at": "zone-boundary point k = (0, 0.5, −0.5)", "valence_spin_splitting_meV": 2, "conduction_spin_splitting_meV": 0, "conduction_spin_splitting_coefficient_α_eV_Å": "under 0.05"}, "ground_state": {"method": "r²SCAN+rVV10", "program": "dft", "energy_above_hull_meV_per_atom": 111, "magnetic_order": "none"}, "notes_on_the_results": {"notes": ["Without the coupling, neither edge is a threefold level that lies clear of the other bands, so no split-off energy is given.", "Spins at the valence edge: the band's two branches lie 1.8 meV apart. The edge is a valley away from the k-points at which time reversal makes them meet, so it has no linear coefficient.", "Spins at the conduction edge: the band's two branches lie within 1 meV of each other. Near the zone-boundary point k = (0, 0.5, −0.5) they have no splitting that is linear in k, or one with a coefficient under 0.05 eV Å.", "The remaining notes are on the crystal's structure and ground state.", "Its volume ends 7% smaller than in the measured structure from which it began. The calculation leaves out thermal and zero-point expansion."]}, "run_times": {"this_property": ["r²SCAN single point (26 atoms, 48 k-points): 12 s on 4 vCPUs (AMD EPYC).", "r²SCAN single point (26 atoms, 210 k-points): 12 s on 16 vCPUs (AMD EPYC).", "r²SCAN single point with band energies, 3 runs (26 atoms, 48 k-points): from 8 s (bands at 15 k-points) to 11 s (bands at 190 k-points) on 16 vCPUs (AMD EPYC), summing to 28 s.", "r²SCAN+SOC single point with band energies (26 atoms, 48 k-points, with a search for the band edges over many further k-points): 34 s on 16 vCPUs (AMD EPYC).", "Together these used 21 vCPU-minutes."]}}